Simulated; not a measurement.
{"formula": "V2CAs", "space_group": "P6_3/mmc", "property": "relaxed structure and ground state", "method": {"name": "r²SCAN", "program": "dft", "in_general": "The crystal is relaxed with density functional theory in a plane-wave PAW code, using r²SCAN, a meta-GGA functional, with spin. DFT starts from a learned potential's guess (PET-MAD or PET-OMat) where that lies near the starting structure, and from the starting structure too where the guess goes far. A few collinear magnetic orders are tried wherever a moment survives, and the relaxation keeps the starting symmetry unless such an order lowers it. All this is at 0 K, for perfectly ordered crystals, without zero-point energy, spin–orbit coupling, a Hubbard U or long-range dispersion forces."}, "structure": {"cell": {"a": 3.11, "c": 11.243}, "sites": [["V", "4f", "1/3", "2/3", 0.5915], ["C", "2a", 0, 0, 0], ["As", "2c", "1/3", "2/3", 0.25]], "relaxed_in": "r²SCAN", "starting_structure": "a calculated one from the Materials Project", "before_relaxation": {"space_group": "P6_3/mmc", "cell": {"a": 3.114, "c": 11.252}, "sites": [["V", "4f", "1/3", "2/3", 0.5919], ["C", "2a", 0, 0, 0], ["As", "2c", "1/3", "2/3", 0.25]]}}, "values": {"volume_Å3_per_atom": 11.77, "density_g_per_cm3": 6.66, "formation_energy_eV_per_atom": -0.62, "cohesive_energy_eV_per_atom": 5.58, "band_gap_eV": 0.0, "magnetic_order": "none"}, "notes_on_the_results": {"notes": ["Relaxed V₂CAs: space group P6_3/mmc, 8 atoms in the primitive cell, 11.77 Å³ per atom, 6.66 g/cm³", "Neighbours: V has 3 C at 2.07 Å, 3 As at 2.53 Å and 9 V (3 at 2.73 and 6 at 3.11 Å) [VC₃As₃ octahedron, angles 76 to 97°]. C has 6 V at 2.07 Å. As has 6 V at 2.53 Å.", "Formation energy: −0.620 eV per atom, from bcc V (space group Im-3m), graphite (space group P6_3/mmc) and black As (space group Cmce, not its usual form).", "Magnetism: no moments. No lower state came from starting with parallel or opposed spins.", "Band gap (r²SCAN): none, so it is a metal. The density of states at the Fermi level, averaged over about 0.1 eV, is 0.59 per eV per atom."]}, "run_times": {"this_calculation": ["r²SCAN single point, 10 runs (8 atoms): from 5 s (484 k-points, light settings) to 13 s (484 k-points, spin-polarised, light settings) on 4 vCPUs (AMD EPYC), summing to 81 s.", "r²SCAN single point, 2 runs (16 atoms, 288 k-points, spin-polarised, light settings): 10 to 12 s each on 16 vCPUs (AMD EPYC).", "r²SCAN relaxation (8 atoms, 576 k-points, 5 steps): 10 s on 4 vCPUs (AMD EPYC).", "r²SCAN single point with band energies (8 atoms, 676 k-points, bands at 204 k-points): 16 s on 4 vCPUs (AMD EPYC).", "Together these used 13 vCPU-minutes."]}}